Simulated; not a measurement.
{"film": "amorphous In–Ga–Zn oxide (In:Ga:Zn = 1:3:6)", "defect": "one H in an oxygen vacancy", "method": "Plane-wave PAW DFT in VASP 6.6.1, with the potentials In_d, Ga_d_GW, Zn, O and H, at 450 eV, in a periodic amorphous cell of about 72 metal atoms, made self-consistent at the one k-point (¼, ¼, ¼). Each run begins with a rough one in PBEsol, which in a charged cell gives a BRMIX warning, as it starts from neutral atoms. Every run is a single point at a structure that r²SCAN relaxed in our DFT code, in a cell that a learned potential had quenched. A defect's structure is a minimum from a search about one site. It needn't be the lowest there, nor its charge the stable one. The cell has one defect for about 100 O, and a uniform background cancels any charge. Its O are matched to the perfect film's by the least movement, which also names any vacant site, and a distance from the defect is from the nearest of that site and its H. r²SCAN and LAK are meta-GGAs, and HSE06 is a screened hybrid. A quadrupole coupling, as NMR sees it, is C_Q = eQV_zz/h, where V_zz is the largest principal value in size of the electric field gradient at the nucleus, with the atoms at rest and no spin. η is that tensor's asymmetry, from 0 to 1, and near 1 the sign of C_Q means little. Q is 2.85783 for ²H, −25.58 for ¹⁷O, 772 for ¹¹⁵In, 107 for ⁷¹Ga and 122 for ⁶⁷Zn, in mb (Pyykkö, Mol. Phys. 116, 1328, 2018), the last good to 8%. The cores are frozen, so their polarisation is left out. The atoms described are any H, any hydroxyl's O, the nearest metal to any H on metal and, where electrons are trapped, the nearby metal or pair of metals whose spheres gain most s electrons in r²SCAN. Beside an H, those must also match the metals that hold the electrons in our DFT code. If that leaves no O or no metal, the most changed one is added, which is that within 4 Å whose 1s level the defect moves most, up or down. In, Ga and Zn count as bonded to O within 2.65, 2.35 and 2.5 Å, and to H within 2.45, 2.2 and 2.25, and H to O within 1.3.", "film's_making": "The film is modelled by 8 cubic, periodic and stoichiometric cells of 154 atoms, with no surface and no hydrogen of their own. A learned potential cooled each from a melt, at 10 K/ps from 1,900 to 700 K, at no pressure. r²SCAN relaxed the cells to zero pressure, though a cube keeps a shear stress of about 1 GPa, and aged them: it put a vacancy (neutral, and +2) or a proton at each O, or a hydride beside each metal atom, relaxed, undid that and relaxed again, and kept any form that was over 0.04 eV lower with no O–O or metal–metal bond. A wider search can still find lower ones. A sputtered or ALD film isn't made so, and its structure may differ.", "known_errors": "Against PySCF's r²SCAN with all electrons in 11 small molecules, the gradients at In, Ga and Zn were on average 10 to 12% too small with the usual potentials, and 2 to 4% with semicore ones, which free the next s and p shells. With either they were about 4% too small at O, and 3% too large at H. In four cells of amorphous InGaZnO₄, semicore potentials raised In's by 10%, Ga's by 9% and Zn's by 4%. No value here is corrected for that. In five defects' cells with the usual potentials, a cutoff of 600 eV or four k-points moved an element's in r²SCAN by under 1% on average. No larger cell was tried, and no second code has repeated a film.", "lab_check": "Against seven measured couplings of Zn, Ga and O in crystalline oxides and hydroxides, r²SCAN's median miss was 20%, which misses our bar of 15%, LAK's 20% and HSE06's 18%. r²SCAN's were 20 to 26% too small at three Ga, 43% at the one Zn, and up to 17% too large at three O. With semicore potentials, which we tried afterwards, its median miss was 18%. We found none at In or H, or in a film.", "series": "Quadrupole couplings: single H atoms in oxygen vacancies in amorphous In–Ga–Zn oxide (In:Ga:Zn = 1:3:6)", "cell": {"name": "cell 2, site 146", "atoms_with_no_defect": "In7 Ga21 Zn42 O84", "side_Å": 12.38, "film's_density_g/cm³": 5.44}, "charge": "−1", "hydrogen_is": "H on metal", "metals_about_the_vacant_site_in_the_perfect_film": "GaZn2", "atoms_within_4_Å_of_the_defect_or_described_below,_by_their_numbers_in_this_cell,_xyz_in_Å": "the vacant site: -1.33 1.73 1.98; H 153: 0.00 0.00 0.00; Ga 8: -0.69 2.70 0.97; Zn 53: -0.02 0.87 -1.37; Zn 64: -0.79 0.26 1.46; Zn 48: -1.54 1.54 3.77; O 70: 2.02 -0.78 -1.06; O 113: 1.23 -0.14 2.24; O 71: -1.80 -1.43 1.22; Zn 45: 2.24 -1.06 0.83; O 136: -1.10 -0.29 3.71; Zn 57: -2.33 4.08 2.86; O 104: -1.67 0.13 -2.17; O 110: -3.48 0.97 0.29; O 144: -0.24 3.95 3.41; O 101: -2.90 2.80 4.21; O 141: -1.07 2.57 -0.95; O 116: -1.27 4.52 0.93; O 99: 1.21 2.87 0.86; O 72: 1.60 1.89 -1.95; Ga 26: -4.48 2.20 1.18; O 103: -3.82 3.88 1.47; Zn 67: -1.35 -3.03 0.37; Zn 63: -1.79 -1.83 -2.25; Zn 62: 3.26 0.79 -1.01; O 93: -0.56 2.09 5.49; In 1: 2.35 1.74 2.19; Zn 39: -2.94 1.72 -1.46; O 90: -3.86 -0.85 2.87; Ga 11: 0.64 -0.94 3.79; Ga 24: 0.71 3.25 4.78; O 148: 3.64 0.46 0.96; In 2: 1.88 -2.22 -2.48; Zn 30: -2.22 -1.81 3.30; O 149: 2.30 -2.93 1.26; In 0: -3.88 -1.07 0.83; Ga 22: 1.95 3.37 -0.76; O 98: 1.98 2.07 4.18", "about_this_form": ["Its H is bonded as at charge +1, and metals nearby trap the two further electrons. Except in Ga-rich films with no In, such forms nearly always lie over their site's form at +1 in HSE06, even with the Fermi level at the conduction edge."], "nuclei": [{"nucleus": "²H of atom 153", "is": "an H on metal", "neighbours_(and_how_many_O_each_metal_has)": "Zn at 1.62 Å (3 O), Zn at 1.69 Å (3 O); nearest O at 2.41 and 2.56 Å", "C_Q_MHz": {"r²SCAN": 0.076, "LAK": 0.078, "HSE06": 0.078}, "η": {"r²SCAN": 0.28, "LAK": 0.28, "HSE06": 0.29}}, {"nucleus": "¹⁷O of atom 70", "is": "the most changed O within 4 Å", "neighbours_(and_how_many_O_each_metal_has)": "Zn at 1.92 Å (4 O), Zn at 2.00 Å (5 O), In at 2.02 Å (4 O)", "from_the_defect_Å": 2.41, "in_the_perfect_film": "Zn at 1.99 Å (4 O), Zn at 2.08 Å (4 O), In at 2.11 Å (5 O), Zn at 2.22 Å (5 O)", "moved_from_there_Å": 0.47, "in_the_perfect_film_in_r²SCAN": {"C_Q_MHz": 3.3, "η": 0.65}, "C_Q_MHz": {"r²SCAN": -4.97, "LAK": -4.69, "HSE06": -5.21}, "η": {"r²SCAN": 0.76, "LAK": 0.78, "HSE06": 0.73}}, {"nucleus": "⁶⁷Zn of atom 53", "is": "the nearest metal to an H on metal", "neighbours": "O at 1.98, 2.00 and 2.05 Å; H at 1.62 Å; nearest metal Zn at 3.00 Å", "from_the_defect_Å": 1.62, "in_the_perfect_film": "O at 1.94, 1.99, 2.08 and 2.09 Å; nearest metal Zn at 3.17 Å", "moved_from_there_Å": 0.3, "in_the_perfect_film_in_r²SCAN": {"C_Q_MHz": 37.5, "η": 0.53}, "C_Q_MHz": {"r²SCAN": 17.8, "LAK": 18.3, "HSE06": 18.3}, "η": {"r²SCAN": 0.45, "LAK": 0.45, "HSE06": 0.44}}, {"nucleus": "⁷¹Ga of atom 8", "is": "a metal with a share of the trapped electrons", "neighbours": "O at 1.91, 1.92 and 1.96 Å; nearest metal Zn at 2.49 Å", "from_the_defect_Å": 1.54, "in_the_perfect_film": "O at 1.79, 1.84, 1.84 and 1.88 Å; nearest metal Zn at 2.94 Å", "moved_from_there_Å": 0.26, "s_electrons_gained_in_r²SCAN": 0.11, "in_the_perfect_film_in_r²SCAN": {"C_Q_MHz": -13.3, "η": 0.94}, "C_Q_MHz": {"r²SCAN": -22.8, "LAK": -24.3, "HSE06": -23.9}, "η": {"r²SCAN": 0.39, "LAK": 0.36, "HSE06": 0.36}}], "other_atoms_within_4_Å": {"columns": "the atom (and its neighbours), its distance from the defect in Å, C_Q in MHz in the perfect film in r²SCAN, the same here in r²SCAN, LAK and HSE06, and η here in r²SCAN", "rows": ["Zn 64 (3 O and 1 H, was 4 O) 1.65 -31.0 18.4 19.1 19.2 0.62", "Zn 48 (3 O, was 4 O) 1.81 29.4 -33.8 -33.9 -35.4 0.77", "O 113 (InGaZn2) 2.56 -2.24 -2.60 -2.45 -2.75 0.46", "O 71 (InZn3, was InZn2) 2.60 3.59 2.30 2.18 2.39 0.53", "Zn 45 (4 O) 2.61 18.1 28.2 28.7 28.6 0.24", "O 136 (GaZn3) 2.67 2.27 3.51 3.28 3.63 0.61", "Zn 57 (5 O) 2.70 18.4 19.5 19.9 19.6 0.87", "O 104 (GaZn3) 2.74 2.20 2.26 2.13 2.33 0.77", "O 110 (InGaZn) 2.84 5.24 4.66 4.48 4.80 0.60", "O 144 (GaZn2) 2.85 3.76 4.20 3.92 4.39 0.46", "O 101 (Zn4) 2.93 1.63 2.37 2.24 2.46 0.70", "O 141 (GaZn3) 2.94 -2.08 -2.33 -2.30 -2.34 0.83", "O 116 (InGa2Zn) 2.99 3.38 3.71 3.58 3.82 0.66", "O 99 (InGa2) 3.00 4.99 4.99 4.62 5.22 0.31", "O 72 (Ga2Zn2) 3.15 2.85 2.90 2.83 2.99 0.53", "Ga 26 (4 O) 3.28 30.2 26.2 26.3 27.4 0.30", "O 103 (Ga2Zn2) 3.34 -3.05 -3.14 -3.02 -3.26 0.71", "Zn 67 (3 O) 3.34 55.3 56.5 57.4 56.9 0.08", "Zn 63 (4 O) 3.41 -24.9 -22.7 -23.1 -24.1 0.71", "Zn 62 (5 O) 3.50 -14.8 13.4 13.6 13.8 0.94", "O 93 (GaZn3) 3.61 -1.41 1.30 1.22 1.38 0.95", "In 1 (5 O) 3.65 178 -130 -128 -137 0.97", "Zn 39 (5 O) 3.71 3.7 -6.0 -6.3 -6.2 0.70", "O 90 (InGaZn) 3.73 5.27 4.82 4.50 5.04 0.46", "Ga 11 (4 O) 3.77 -19.3 -18.2 -18.3 -19.1 0.60", "Ga 24 (4 O) 3.78 -9.8 -7.8 -7.8 -8.1 0.89", "O 148 (InGaZn2) 3.80 2.68 2.83 2.65 2.97 0.95", "In 2 (4 O, was 5 O) 3.82 243 -282 -279 -299 0.74", "Zn 30 (4 O, was 3 O) 3.88 50.0 27.5 27.9 27.9 0.86", "O 149 (GaZn2) 3.93 5.57 5.59 5.16 5.80 0.49", "In 0 (5 O) 3.96 154 194 191 205 0.73", "Ga 22 (4 O) 3.97 -21.6 -16.8 -16.9 -17.6 0.69", "O 98 (InGaZn) 3.98 5.47 5.39 5.08 5.56 0.37"]}, "run_times": ["r²SCAN ground state, with core levels and field gradients, in VASP, 2 runs (154 atoms): 357 to 510 s each on 16 vCPUs (AMD EPYC, Intel Xeon).", "LAK ground state, with core levels and field gradients, in VASP (154 atoms): 654 s on 16 vCPUs (AMD EPYC).", "HSE06 ground state, with core levels and field gradients, in VASP (154 atoms): 2,977 s on 16 vCPUs (AMD EPYC)."]}